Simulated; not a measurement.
{"material": "amorphous SiO₂/largely crystalline HfO₂ with an oxide layer of 50% La and 50% Zr", "family": "dipole layers between amorphous silica and largely crystalline hafnia", "design": {"dopant": "Zr", "codopant": "La", "share": 50}, "added_cations_1e14_per_cm2": {"La": 3.63, "Zr": 3.63}, "method": "Learned potentials made this structure. NEP89 quenched the two films, and PET-MAD relaxed them, and then, with every mass set to 25 u, melted the middle of the stack at 5000 K, held it at 3200 K for 4.5 ps, cooled it to 1400 K in 9 ps and then to 100 K, and relaxed it. r²SCAN at 500 eV (PAW, Γ point, dipole correction) then relaxed it for up to 12 steps, towards 0.12 eV/Å. Atoms tagged 0 stayed where the potentials put them, and those tagged 2 moved as one body. The undoped stacks' and crystalline oxides' values were calculated beforehand in the DFT code, with the same PAW files. A threshold shift is the vacuum step of a blank, which is the same stack with a layer of HfO₂, less this stack's.", "check_against_measurements": "This method missed its check: for six elements, differences between mean shifts were 0.32 V off, where 0.25 was allowed and predicting no change gives 0.44. That supports a large change's direction, and not its size. The other quantities are unchecked. No measured shift was compared for Zr.", "limits": "There is no silicon channel, gate metal or fixed charge, and the layer was put at the interface by hand. The potentials have no explicit long-range electrostatics. PET-MAD's energies favour large dipoles more than r²SCAN's do, so it probably exaggerates differences between layers. The slab's free faces can set its gap. The melt's height is fixed by an assumed volume for each oxide, which the added thickness mostly repeats.", "note": "This is one small glass. Its step scatters from glass to glass by 0.6 to 1.2 V, depending on the layer, so only the mean of many is a prediction. A state's shares are as the DFT code divides it among the atoms, and another division would give other shares.", "zero_of_the_shifts": "The blank only adds HfO₂ to HfO₂, which should shift nothing, yet its vacuum step lies 0.26 ± 0.05 V from that of the stack with no layer, for an unknown cause. So the zero of these shifts is unsure by about that much, and those from the blank were mostly more negative than the measured ones.", "threshold_shift_of_all_cells_V": {"mean": -0.437, "standard_error": 0.067, "cells": 128, "mean_from_the_stack_with_no_layer": -0.173}, "r2SCAN": {"vacuum_step_hafnia_less_silica_eV": 0.094, "slab_gap_eV": 4.034, "highest_filled_state_shares": {"O": 0.95, "Si": 0.0, "Hf": 0.04, "La": 0.0, "Zr": 0.0}, "lowest_empty_state_shares": {"O": 0.51, "Si": 0.09, "Hf": 0.02, "La": 0.08, "Zr": 0.3}, "threshold_shift_V": -1.924, "largest_force_left_eV_per_angstrom": 0.111, "dopants": {"La": {"effective_coordination_number": 5.57, "oxygen_bond_angstrom": 2.423, "share_of_its_oxygens_on_Si": 0.39, "share_of_its_oxygens_on_Hf": 0.56}, "Zr": {"effective_coordination_number": 5.32, "oxygen_bond_angstrom": 2.088, "share_of_its_oxygens_on_Si": 0.33, "share_of_its_oxygens_on_Hf": 0.67}}, "Si_O_Si_bridges": 41, "oxygens_on_one_Si": 14, "O_O_bonds": 0}, "structure_from_the_learned_potentials": {"cell_angstrom": [10.5, 10.5, 29.0], "elements": "O O Si O O Si O O O O Si Si O Si O O Si Si Si O Si O O O Si Si O O O O Si Si O O O O Si O O O O O Si O Si Si O Si O O O O Si O O O O O O O O Si O Si Si Si O O Si O O O O O Hf O O O O O O Hf Hf Hf Hf O Hf Hf O O O O O O O Hf O Hf O O O O O O Hf O Hf Hf O O Hf O Hf O O O O O Hf Hf Hf O O Hf O O O Hf O O O Hf Hf O O Hf O O O O Hf Hf O O La Zr O O O O O O O La Zr La Zr O Zr La O O O O O O", "tags": "1001110011011110011100101001010001101000000101000011000101100111111101012112212121111221111122222121122112221122212211111111222211122122121122221111111111111111111111", "positions_angstrom": [[7.278, 6.171, 16.439], [4.109, 6.675, 7.211], [1.584, 4.051, 7.734], [8.353, 7.62, 11.654], [0.265, 9.892, 13.458], [2.731, 5.501, 10.333], [2.352, 7.379, 5.457], [8.678, 5.124, 7.351], [3.717, 1.441, 10.215], [8.874, 3.537, 9.454], [1.629, 8.667, 6.178], [8.69, 4.35, 10.844], [4.02, 0.436, 14.056], [1.683, 8.294, 9.418], [6.205, 8.948, 12.004], [1.655, 8.47, 7.804], [7.398, 9.168, 8.267], [3.542, 0.489, 15.644], [7.016, 7.671, 12.595], [0.157, 7.33, 12.853], [3.836, 0.393, 6.036], [2.869, 3.189, 7.266], [9.946, 8.062, 15.363], [0.127, 3.354, 7.57], [0.433, 8.41, 14.086], [7.943, 5.652, 5.987], [7.91, 9.407, 5.167], [0.284, 8.003, 10.255], [6.96, 10.434, 7.347], [4.961, 9.765, 9.741], [5.672, 6.67, 7.63], [6.789, 10.482, 5.726], [5.194, 10.15, 5.486], [2.386, 9.777, 9.718], [1.191, 0.771, 18.35], [5.534, 3.272, 6.392], [9.916, 7.165, 11.436], [0.074, 8.82, 5.69], [6.182, 8.06, 8.326], [6.534, 6.389, 6.299], [7.602, 4.289, 5.115], [2.514, 9.981, 5.784], [3.943, 3.288, 6.036], [6.176, 0.933, 11.273], [9.007, 8.393, 5.893], [6.248, 9.907, 10.715], [3.984, 0.674, 7.641], [2.973, 6.073, 6.205], [8.116, 2.613, 7.017], [3.692, 1.853, 5.282], [2.37, 5.366, 11.886], [1.964, 4.481, 9.311], [9.042, 3.619, 7.865], [3.614, 4.779, 5.382], [7.008, 1.477, 5.082], [4.381, 5.088, 10.586], [8.846, 6.849, 5.34], [2.658, 7.038, 9.79], [6.811, 2.729, 16.592], [8.65, 8.45, 7.491], [5.913, 5.393, 8.599], [3.702, 0.136, 9.206], [7.439, 7.724, 14.189], [9.185, 3.222, 13.63], [5.119, 2.069, 10.774], [5.825, 4.604, 9.948], [9.734, 5.601, 10.953], [7.136, 4.878, 10.845], [7.038, 2.917, 5.851], [7.572, 9.672, 9.791], [1.665, 5.462, 6.956], [4.928, 2.945, 12.1], [0.47, 6.028, 23.912], [4.525, 4.405, 18.104], [2.871, 4.299, 19.726], [8.11, 7.769, 21.903], [5.389, 0.774, 22.098], [1.806, 5.906, 16.207], [8.154, 2.517, 23.858], [1.496, 9.455, 20.142], [0.464, 2.528, 23.917], [5.16, 9.581, 18.486], [2.698, 7.677, 19.8], [6.898, 5.631, 14.575], [5.509, 6.233, 17.654], [0.462, 9.53, 23.918], [6.862, 4.268, 23.485], [7.887, 7.798, 19.697], [9.258, 9.516, 20.226], [1.989, 0.957, 15.496], [1.982, 8.278, 14.591], [4.06, 7.627, 18.211], [8.11, 4.266, 21.9], [8.154, 9.514, 23.864], [5.389, 4.273, 22.095], [1.612, 7.779, 23.489], [0.139, 0.776, 22.101], [2.606, 0.852, 19.865], [2.86, 7.785, 21.902], [4.062, 2.604, 20.181], [1.522, 2.574, 20.164], [8.11, 0.765, 21.905], [5.389, 7.776, 22.097], [4.005, 0.822, 18.442], [8.388, 1.555, 16.416], [0.137, 7.778, 22.102], [4.274, 2.524, 22.384], [6.86, 7.769, 23.488], [8.548, 4.651, 14.143], [3.982, 6.022, 20.312], [1.61, 0.778, 23.492], [8.159, 6.013, 23.858], [9.525, 2.523, 22.387], [6.822, 5.972, 19.285], [5.713, 2.522, 23.912], [2.905, 9.53, 23.863], [3.948, 9.627, 16.458], [1.581, 3.869, 18.077], [8.001, 4.368, 19.828], [0.16, 9.577, 18.689], [0.076, 2.525, 18.678], [7.843, 10.202, 15.828], [6.565, 8.177, 17.784], [7.771, 0.778, 19.78], [2.86, 4.276, 21.899], [2.91, 6.028, 23.853], [2.908, 2.531, 23.861], [9.527, 6.022, 22.386], [1.492, 8.156, 17.907], [9.233, 2.44, 20.293], [1.561, 6.015, 19.656], [9.523, 9.525, 22.39], [6.859, 0.768, 23.49], [6.7, 9.469, 20.0], [5.716, 6.022, 23.909], [4.277, 6.025, 22.381], [9.17, 6.149, 20.254], [0.139, 4.273, 22.101], [4.347, 1.856, 16.163], [9.167, 8.102, 18.05], [1.615, 4.276, 23.487], [4.273, 9.526, 22.388], [5.712, 9.521, 23.916], [2.86, 0.782, 21.906], [5.814, 1.971, 14.273], [8.081, 8.308, 16.156], [8.296, 2.044, 14.348], [10.163, 2.48, 16.581], [6.042, 6.365, 12.752], [9.15, 0.754, 18.264], [5.489, 4.282, 14.355], [0.253, 2.918, 13.818], [9.281, 4.167, 18.375], [1.724, 3.453, 15.763], [4.046, 4.628, 12.872], [0.147, 6.038, 17.854], [5.29, 2.417, 18.082], [4.026, 9.456, 20.199], [2.894, 7.585, 16.225], [1.713, 1.034, 13.224], [5.734, 3.017, 9.625], [4.642, 6.589, 15.841], [8.874, 3.253, 12.007], [6.8, 2.705, 19.536], [2.981, 3.366, 13.79], [6.496, 0.618, 18.124]]}, "structure_after_r2SCAN": {"cell_angstrom": [10.5, 10.5, 29.0], "elements": "O O Si O O Si O O O O Si Si O Si O O Si Si Si O Si O O O Si Si O O O O Si Si O O O O Si O O O O O Si O Si Si O Si O O O O Si O O O O O O O O Si O Si Si Si O O Si O O O O O Hf O O O O O O Hf Hf Hf Hf O Hf Hf O O O O O O O Hf O Hf O O O O O O Hf O Hf Hf O O Hf O Hf O O O O O Hf Hf Hf O O Hf O O O Hf O O O Hf Hf O O Hf O O O O Hf Hf O O La Zr O O O O O O O La Zr La Zr O Zr La O O O O O O", "tags": "1001110011011110011100101001010001101000000101000011000101100111111101012112212121111221111122222121122112221122212211111111222211122122121122221111111111111111111111", "positions_angstrom": [[7.339, 6.308, 16.474], [4.109, 6.675, 7.211], [1.584, 4.051, 7.734], [8.402, 7.678, 11.67], [0.224, 9.893, 13.393], [2.708, 5.547, 10.282], [2.352, 7.379, 5.457], [8.678, 5.124, 7.351], [3.747, 1.462, 10.203], [8.86, 3.558, 9.451], [1.629, 8.667, 6.178], [8.669, 4.401, 10.835], [4.034, 0.624, 13.995], [1.699, 8.321, 9.417], [6.26, 9.031, 12.003], [1.655, 8.47, 7.804], [7.398, 9.168, 8.267], [3.549, 0.673, 15.57], [7.06, 7.748, 12.601], [0.218, 7.319, 12.844], [3.836, 0.393, 6.036], [2.869, 3.189, 7.266], [10.04, 8.055, 15.34], [0.127, 3.354, 7.57], [0.486, 8.44, 14.048], [7.943, 5.652, 5.987], [7.91, 9.407, 5.167], [0.315, 8.027, 10.256], [6.96, 10.434, 7.347], [4.998, 9.79, 9.736], [5.672, 6.67, 7.63], [6.789, 10.482, 5.726], [5.194, 10.15, 5.486], [2.413, 9.795, 9.706], [1.298, 1.003, 18.28], [5.534, 3.272, 6.392], [9.948, 7.186, 11.442], [0.074, 8.82, 5.69], [6.182, 8.06, 8.326], [6.534, 6.389, 6.299], [7.602, 4.289, 5.115], [2.514, 9.981, 5.784], [3.943, 3.288, 6.036], [6.235, 0.996, 11.213], [9.007, 8.393, 5.893], [6.293, 9.958, 10.706], [3.984, 0.674, 7.641], [2.973, 6.073, 6.205], [8.116, 2.613, 7.017], [3.692, 1.853, 5.282], [2.302, 5.484, 11.817], [1.943, 4.484, 9.3], [9.042, 3.619, 7.865], [3.614, 4.779, 5.382], [7.008, 1.477, 5.082], [4.338, 5.098, 10.54], [8.846, 6.849, 5.34], [2.689, 7.064, 9.709], [6.802, 2.921, 16.464], [8.65, 8.45, 7.491], [5.913, 5.393, 8.599], [3.73, 0.149, 9.216], [7.436, 7.84, 14.198], [9.072, 3.365, 13.652], [5.146, 2.106, 10.756], [5.809, 4.621, 9.955], [9.726, 5.643, 10.906], [7.118, 4.931, 10.831], [7.038, 2.917, 5.851], [7.607, 9.688, 9.772], [1.665, 5.462, 6.956], [4.968, 3.024, 12.051], [0.563, 6.272, 23.832], [4.611, 4.622, 18.049], [2.952, 4.531, 19.646], [8.203, 8.013, 21.824], [5.483, 1.018, 22.019], [1.989, 6.086, 16.137], [8.248, 2.762, 23.778], [1.589, 9.69, 20.068], [0.558, 2.772, 23.838], [5.28, 9.806, 18.421], [2.796, 7.914, 19.719], [6.649, 5.832, 14.652], [5.605, 6.441, 17.712], [0.556, 9.775, 23.839], [6.955, 4.513, 23.405], [8.005, 8.045, 19.647], [9.359, 9.742, 20.152], [1.969, 1.06, 15.439], [2.052, 8.403, 14.519], [4.173, 7.868, 18.129], [8.203, 4.511, 21.82], [8.248, 9.758, 23.784], [5.482, 4.518, 22.015], [1.705, 8.023, 23.41], [0.233, 1.02, 22.022], [2.706, 1.092, 19.79], [2.953, 8.029, 21.823], [4.149, 2.839, 20.095], [1.611, 2.81, 20.09], [8.203, 1.01, 21.826], [5.482, 8.021, 22.017], [4.135, 1.033, 18.394], [8.39, 1.694, 16.414], [0.231, 8.023, 22.023], [4.367, 2.768, 22.305], [6.954, 8.013, 23.408], [8.248, 4.706, 14.134], [4.094, 6.263, 20.207], [1.703, 1.023, 23.413], [8.252, 6.257, 23.779], [9.618, 2.767, 22.307], [6.908, 6.206, 19.291], [5.806, 2.766, 23.832], [2.999, 9.774, 23.783], [4.014, 9.838, 16.383], [1.651, 4.084, 17.987], [8.108, 4.606, 19.761], [0.272, 9.805, 18.615], [0.151, 2.747, 18.613], [8.041, 10.301, 15.851], [6.692, 8.381, 17.776], [7.862, 1.021, 19.722], [2.954, 4.521, 21.819], [3.004, 6.273, 23.774], [3.001, 2.776, 23.781], [9.62, 6.267, 22.306], [1.614, 8.377, 17.828], [9.317, 2.692, 20.221], [1.668, 6.242, 19.577], [9.616, 9.77, 22.31], [6.952, 1.013, 23.41], [6.793, 9.738, 19.934], [5.81, 6.266, 23.829], [4.371, 6.27, 22.301], [9.273, 6.387, 20.169], [0.232, 4.518, 22.021], [4.283, 2.071, 16.11], [9.291, 8.301, 18.0], [1.708, 4.52, 23.408], [4.366, 9.77, 22.308], [5.805, 9.766, 23.836], [2.954, 1.027, 21.826], [5.818, 2.183, 14.265], [8.177, 8.398, 16.132], [8.279, 2.099, 14.334], [10.164, 2.647, 16.536], [6.047, 6.481, 12.72], [9.254, 0.971, 18.241], [5.223, 4.47, 14.34], [0.156, 3.152, 13.846], [9.38, 4.405, 18.301], [1.728, 3.595, 15.693], [3.935, 4.651, 12.784], [0.252, 6.26, 17.771], [5.362, 2.641, 18.009], [4.127, 9.671, 20.114], [3.027, 7.769, 16.15], [1.594, 1.124, 13.2], [5.734, 3.046, 9.584], [4.849, 6.785, 15.789], [8.832, 3.325, 12.011], [6.899, 2.945, 19.421], [2.841, 3.354, 13.589], [6.63, 0.854, 17.995]]}, "run_times": ["melt and quench of 2 cells with the learned potential PET-MAD, 64 runs (166 atoms): 2,901 to 5,282 s each on 4 vCPUs (AMD EPYC, Intel Xeon).", "r²SCAN relaxation, 128 runs (166 atoms): 140 to 1,942 s each on 16 vCPUs (AMD EPYC, Intel Xeon).", "HSE06 single point, 4 runs (166 atoms): 425 to 568 s each on 16 vCPUs (AMD EPYC)."]}